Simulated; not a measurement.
{"formula": "CsKZrCl6", "space_group": "P-31c", "property": "spin–orbit splittings at the band edges", "method": {"name": "r²SCAN with spin–orbit coupling", "program": "dft", "known_error": "In our tests on 11 semiconductors with no atom heavier than tellurium, r²SCAN's split-off energies were typically 5% under the measured ones (in Carrier and Wei, arXiv:cond-mat/0403409), while its gaps are usually too narrow, and its spin splittings have had only one test against measurement (Sakano et al., arXiv:1205.3005)."}, "notes": ["The bands, and so the gap, were made self-consistent with spin–orbit coupling, with no atom moved.", "The crystal has an inversion, which with time reversal keeps every level twofold, so no band's spins are split.", "Coordinates of k are in the reciprocal axes of the conventional cell.", "The remaining notes are on the crystal's structure and ground state.", "The gap of a halide in r²SCAN+rVV10 is typically 25 to 35% too narrow, by our tests."], "caution": "Some of these results are doubtful; see the notes after them.", "structure": {"cell": {"a": 7.636, "c": 12.665}, "sites": [["Cs", "2b", 0, 0, 0], ["K", "2c", "1/3", "2/3", 0.25], ["Zr", "2d", "2/3", "1/3", 0.25], ["Cl", "12i", 0.061, 0.411, 0.6366]], "relaxed_in": "r²SCAN+rVV10", "starting_structure": "a calculated one from the Alexandria database"}, "values": {"r²SCAN_gap_without_the_coupling_eV": 4.25, "r²SCAN_gap_with_the_coupling_eV": 4.23, "valence_top_at": "near k = (0.58, −0.29, 0.42)", "conduction_bottom_at": "Γ", "valence_spin_splitting_meV": 0, "valence_spin_splitting_coefficient_α_eV_Å": 0, "conduction_spin_splitting_meV": 0, "conduction_spin_splitting_coefficient_α_eV_Å": 0}, "ground_state": {"method": "r²SCAN+rVV10", "program": "dft", "energy_above_hull_meV_per_atom": 77, "magnetic_order": "none"}, "notes_on_the_results": {"notes": ["Without the coupling, the conduction edge at Γ has three levels within 50 meV. With it, the second pair of levels there lies 38 meV higher than the first, and the third 95 meV higher. The closest fit to one threefold level has a split-off energy of 67 meV, with the reverse of the coupling's sign in p orbitals. That doesn't count as a value, since without the coupling another level lies only 42 meV beyond them, and may be among those pairs.", "Without the coupling, the valence edge isn't a threefold level that lies clear of the other bands, so it gets no split-off energy."]}, "run_times": {"this_property": ["r²SCAN single point, 2 runs (18 atoms): 13 s (18 k-points) and 22 s (75 k-points) on 4 vCPUs.", "r²SCAN single point with band energies, 3 runs (18 atoms, 18 k-points): from 10 s (bands at 25 k-points) to 17 s (bands at 34 k-points) on 16 vCPUs (Intel Xeon), summing to 40 s.", "r²SCAN+SOC single point with band energies (18 atoms, 18 k-points, with a search for the band edges over many further k-points): 20 s on 16 vCPUs (Intel Xeon).", "Together these used 18 vCPU-minutes."]}}